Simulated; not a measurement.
{"material": "amorphous Ti₀.₉Nb₀.₁O₁.₂₅N₀.₅₃ on GaN", "family": "amorphous insulators on GaN and silicon carbide", "design": {"channel": "GaN", "host": "Ti", "guest": "Nb", "share": 0.1, "nitrogen": 0.3}, "what": "one periodic stack of amorphous Ti₀.₉Nb₀.₁O₁.₂₅N₀.₅₃ and GaN(0001), with two interfaces", "formula": "Ga120Nb4Ti36H18N144O55", "method": "Quenched from the melt with the learned potential PET-MAD, and partly relaxed in r²SCAN with the channel's inner planes held. The barriers use this stack's line-up, HSE06 edges for the channel, and dielectric-dependent PBE0 edges for the vibrating glass. The channel is two mirrored halves, whose backs are capped with hydrogen and face each other across a gap.", "check_against_measurements": {"summary": "Barriers for holes were compared with 18 photoemission values from three groups, mostly of simple oxides on GaN. A change of insulator within one group's values was 0.63 eV off, against 1.03 eV for predicting no change, but among the metal oxides alone it was hardly better than predicting no change. Barriers for electrons failed the same check (1.6 eV off, no better than no change), and oxynitrides, the interface's own dipole and the other properties are unchecked.", "properties": {"barrier for holes": {"bar": "missed, with an error in a change of 0.63 eV, where 0.5 was allowed and predicting no change gives 1.03", "least_change_taken_as_resolved": "0.65 eV"}}, "failed": {"barrier for electrons": "an error in a change of 1.63 eV, against a bar of 0.50 and 1.60 for predicting no change"}}, "known_limit": "Against 12 measured cases on GaN and SiC, ten of this method's conduction edges were within about 0.8 eV, as often high as low. MgO's was about 3 eV too low, and that of an oxide of Al and Ti 1.5 eV too high. So a change in the barrier for electrons between insulators was no better than predicting none.", "caveats": ["By our own rule, a cell is partly crystallised if its cations' strongest Bragg peak is over half a perfect crystal's. Glassy ones have 0.15 to 0.4 of it, and some lie between.", "The hybrid's gaps of these glasses can miss those of real films by about 2 eV either way. Silica's is 9.9 eV against a measured 8.9 (Afanas'ev and Stesmans, 2000), and MgO's barriers on GaN are 2.3 eV for holes and 0.1 for electrons, against a measured 1.2 and 2.8 (Supardan and colleagues, 2019)."], "against_photoemission": "This very pair wasn't compared. In the check's TiO₂ on GaN, the insulator's conduction edge over the channel's valence edge is 0.53 eV above one group's measured value, and the barrier for holes is 0.34 eV above one group's measured value. Nitrogen moves the valence edge, and this design may miss by another amount.", "quench_ps": 13.8, "partly_crystallised": false, "strongest_bragg_peak_of_the_cations": 0.325, "barriers_ev": {"electrons": 0.027, "holes": 0.033}, "r2scan_gap_at_one_k_point_ev": 2.106, "largest_force_left_ev_angstrom": 0.133, "structure_from_learned_potential": {"lattice_angstrom": [[9.567, 5.524, 0.0], [-9.567, 5.524, 0.0], [0.0, 0.0, 43.72]], "sites_fractional": [["Ga", 0.9946, 0.4979, 0.643], ["Ga", 0.1638, 0.8286, 0.6419], ["Ga", 0.0053, 0.0043, 0.6444], ["Ga", 0.1695, 0.3326, 0.6419], ["Ga", 0.3282, 0.662, 0.6407], ["Ga", 0.3347, 0.1645, 0.6413], ["Ga", 0.5012, 0.498, 0.6403], ["Ga", 0.6605, 0.825, 0.6401], ["Ga", 0.4981, 0.9954, 0.6415], ["Ga", 0.664, 0.3278, 0.6426], ["Ga", 0.8308, 0.6691, 0.6408], ["Ga", 0.8264, 0.1544, 0.6413], ["N", 0.1603, 0.6611, 0.6265], ["N", 0.3308, 0.9952, 0.6273], ["N", 0.1699, 0.1669, 0.627], ["N", 0.335, 0.4998, 0.6266], ["N", 0.4955, 0.829, 0.6265], ["N", 0.5009, 0.3306, 0.627], ["N", 0.6654, 0.6644, 0.6251], ["N", 0.833, 0.9926, 0.628], ["N", 0.664, 0.1618, 0.6267], ["N", 0.8287, 0.4979, 0.6279], ["N", 0.0015, 0.8367, 0.6279], ["N", 0.9952, 0.3277, 0.6286], ["Ga", 0.1655, 0.666, 0.5822], ["Ga", 0.3329, 0.9993, 0.5825], ["Ga", 0.167, 0.1665, 0.5825], ["Ga", 0.3337, 0.5002, 0.5821], ["Ga", 0.4993, 0.833, 0.5821], ["Ga", 0.5005, 0.3331, 0.5823], ["Ga", 0.6667, 0.6664, 0.5814], ["Ga", 0.8341, 0.999, 0.5827], ["Ga", 0.6664, 0.1664, 0.5822], ["Ga", 0.8328, 0.4995, 0.5828], ["Ga", 0.0007, 0.8346, 0.5829], ["Ga", 0.9995, 0.3329, 0.5831], ["N", 0.0, 0.5, 0.5677], ["N", 0.1667, 0.8333, 0.5677], ["N", 0.0, 0.0, 0.5677], ["N", 0.1667, 0.3333, 0.5677], ["N", 0.3333, 0.6667, 0.5677], ["N", 0.3333, 0.1667, 0.5677], ["N", 0.5, 0.5, 0.5677], ["N", 0.6667, 0.8333, 0.5677], ["N", 0.5, 0.0, 0.5677], ["N", 0.6667, 0.3333, 0.5677], ["N", 0.8333, 0.6667, 0.5677], ["N", 0.8333, 0.1667, 0.5677], ["Ga", 0.0, 0.5, 0.523], ["Ga", 0.1667, 0.8333, 0.523], ["Ga", 0.0, 0.0, 0.523], ["Ga", 0.1667, 0.3333, 0.523], ["Ga", 0.3333, 0.6667, 0.523], ["Ga", 0.3333, 0.1667, 0.523], ["Ga", 0.5, 0.5, 0.523], ["Ga", 0.6667, 0.8333, 0.523], ["Ga", 0.5, 0.0, 0.523], ["Ga", 0.6667, 0.3333, 0.523], ["Ga", 0.8333, 0.6667, 0.523], ["Ga", 0.8333, 0.1667, 0.523], ["N", 0.1667, 0.6667, 0.5083], ["N", 0.3333, 1.0, 0.5083], ["N", 0.1667, 0.1667, 0.5083], ["N", 0.3333, 0.5, 0.5083], ["N", 0.5, 0.8333, 0.5083], ["N", 0.5, 0.3333, 0.5083], ["N", 0.6667, 0.6667, 0.5083], ["N", 0.8333, 1.0, 0.5083], ["N", 0.6667, 0.1667, 0.5083], ["N", 0.8333, 0.5, 0.5083], ["N", 0.0, 0.8333, 0.5083], ["N", 1.0, 0.3333, 0.5083], ["Ga", 0.1667, 0.6667, 0.4635], ["Ga", 0.3333, 1.0, 0.4635], ["Ga", 0.1667, 0.1667, 0.4635], ["Ga", 0.3333, 0.5, 0.4635], ["Ga", 0.5, 0.8333, 0.4635], ["Ga", 0.5, 0.3333, 0.4635], ["Ga", 0.6667, 0.6667, 0.4635], ["Ga", 0.8333, 1.0, 0.4635], ["Ga", 0.6667, 0.1667, 0.4635], ["Ga", 0.8333, 0.5, 0.4635], ["Ga", 0.0, 0.8333, 0.4635], ["Ga", 1.0, 0.3333, 0.4635], ["N", 0.0, 0.5, 0.4489], ["N", 0.1667, 0.8333, 0.4489], ["N", 0.0, 0.0, 0.4489], ["N", 0.1667, 0.3333, 0.4489], ["N", 0.3333, 0.6667, 0.4489], ["N", 0.3333, 0.1667, 0.4489], ["N", 0.5, 0.5, 0.4489], ["N", 0.6667, 0.8333, 0.4489], ["N", 0.5, 0.0, 0.4489], ["N", 0.6667, 0.3333, 0.4489], ["N", 0.8333, 0.6667, 0.4489], ["N", 0.8333, 0.1667, 0.4489], ["Ga", 0.0, 0.5, 0.4041], ["Ga", 0.1667, 0.8333, 0.4041], ["Ga", 0.0, 0.0, 0.4041], ["Ga", 0.1667, 0.3333, 0.4041], ["Ga", 0.3333, 0.6667, 0.4041], ["Ga", 0.3333, 0.1667, 0.4041], ["Ga", 0.5, 0.5, 0.4041], ["Ga", 0.6667, 0.8333, 0.4041], ["Ga", 0.5, 0.0, 0.4041], ["Ga", 0.6667, 0.3333, 0.4041], ["Ga", 0.8333, 0.6667, 0.4041], ["Ga", 0.8333, 0.1667, 0.4041], ["N", 0.1667, 0.6667, 0.3895], ["N", 0.3333, 1.0, 0.3895], ["N", 0.1667, 0.1667, 0.3895], ["N", 0.3333, 0.5, 0.3895], ["N", 0.5, 0.8333, 0.3895], ["N", 0.5, 0.3333, 0.3895], ["N", 0.6667, 0.6667, 0.3895], ["N", 0.8333, 1.0, 0.3895], ["N", 0.6667, 0.1667, 0.3895], ["N", 0.8333, 0.5, 0.3895], ["N", 0.0, 0.8333, 0.3895], ["N", 1.0, 0.3333, 0.3895], ["H", 0.3333, 1.0, 0.3662], ["H", 0.1667, 0.1667, 0.3662], ["H", 0.3333, 0.5, 0.3662], ["H", 0.5, 0.8333, 0.3662], ["H", 0.6667, 0.6667, 0.3662], ["H", 0.6667, 0.1667, 0.3662], ["H", 0.8333, 0.5, 0.3662], ["H", 0.0, 0.8333, 0.3662], ["H", 1.0, 0.3333, 0.3662], ["Ga", 0.9998, 0.5045, 0.0002], ["Ga", 0.1697, 0.8427, 0.9998], ["Ga", 0.001, 0.0052, 0.9987], ["Ga", 0.1625, 0.3347, 0.0021], ["Ga", 0.3318, 0.6761, 0.0007], ["Ga", 0.3348, 0.1753, 0.9977], ["Ga", 0.4987, 0.5053, 0.9995], ["Ga", 0.6674, 0.8369, 0.0003], ["Ga", 0.5073, 0.0082, 0.0031], ["Ga", 0.6704, 0.341, 0.9988], ["Ga", 0.8343, 0.6715, 0.0013], ["Ga", 0.8314, 0.1724, 0.0009], ["N", 0.164, 0.6733, 0.015], ["N", 0.3365, 0.0085, 0.014], ["N", 0.1659, 0.1685, 0.015], ["N", 0.3299, 0.5063, 0.0144], ["N", 0.5013, 0.8355, 0.0155], ["N", 0.5025, 0.3394, 0.0138], ["N", 0.6665, 0.6694, 0.0146], ["N", 0.8342, 0.0051, 0.014], ["N", 0.6708, 0.1772, 0.0164], ["N", 0.8353, 0.5058, 0.0151], ["N", 0.0011, 0.84, 0.0142], ["N", 0.9984, 0.3385, 0.0153], ["Ga", 0.1659, 0.6674, 0.0595], ["Ga", 0.3334, 0.0016, 0.059], ["Ga", 0.1667, 0.1661, 0.0593], ["Ga", 0.3332, 0.501, 0.0593], ["Ga", 0.5001, 0.833, 0.0598], ["Ga", 0.5005, 0.3337, 0.0586], ["Ga", 0.6664, 0.6666, 0.0594], ["Ga", 0.8338, 0.0007, 0.0591], ["Ga", 0.6678, 0.1688, 0.0602], ["Ga", 0.8333, 0.5002, 0.0594], ["Ga", 0.0004, 0.8346, 0.0592], ["Ga", 0.9996, 0.3341, 0.0597], ["N", 0.0, 0.5, 0.074], ["N", 0.1667, 0.8333, 0.074], ["N", 0.0, 0.0, 0.074], ["N", 0.1667, 0.3333, 0.074], ["N", 0.3333, 0.6667, 0.074], ["N", 0.3333, 0.1667, 0.074], ["N", 0.5, 0.5, 0.074], ["N", 0.6667, 0.8333, 0.074], ["N", 0.5, 0.0, 0.074], ["N", 0.6667, 0.3333, 0.074], ["N", 0.8333, 0.6667, 0.074], ["N", 0.8333, 0.1667, 0.074], ["Ga", 0.0, 0.5, 0.1188], ["Ga", 0.1667, 0.8333, 0.1188], ["Ga", 0.0, 0.0, 0.1188], ["Ga", 0.1667, 0.3333, 0.1188], ["Ga", 0.3333, 0.6667, 0.1188], ["Ga", 0.3333, 0.1667, 0.1188], ["Ga", 0.5, 0.5, 0.1188], ["Ga", 0.6667, 0.8333, 0.1188], ["Ga", 0.5, 0.0, 0.1188], ["Ga", 0.6667, 0.3333, 0.1188], ["Ga", 0.8333, 0.6667, 0.1188], ["Ga", 0.8333, 0.1667, 0.1188], ["N", 0.1667, 0.6667, 0.1335], ["N", 0.3333, 1.0, 0.1335], ["N", 0.1667, 0.1667, 0.1335], ["N", 0.3333, 0.5, 0.1335], ["N", 0.5, 0.8333, 0.1335], ["N", 0.5, 0.3333, 0.1335], ["N", 0.6667, 0.6667, 0.1335], ["N", 0.8333, 1.0, 0.1335], ["N", 0.6667, 0.1667, 0.1335], ["N", 0.8333, 0.5, 0.1335], ["N", 0.0, 0.8333, 0.1335], ["N", 1.0, 0.3333, 0.1335], ["Ga", 0.1667, 0.6667, 0.1782], ["Ga", 0.3333, 1.0, 0.1782], ["Ga", 0.1667, 0.1667, 0.1782], ["Ga", 0.3333, 0.5, 0.1782], ["Ga", 0.5, 0.8333, 0.1782], ["Ga", 0.5, 0.3333, 0.1782], ["Ga", 0.6667, 0.6667, 0.1782], ["Ga", 0.8333, 1.0, 0.1782], ["Ga", 0.6667, 0.1667, 0.1782], ["Ga", 0.8333, 0.5, 0.1782], ["Ga", 0.0, 0.8333, 0.1782], ["Ga", 1.0, 0.3333, 0.1782], ["N", 0.0, 0.5, 0.1929], ["N", 0.1667, 0.8333, 0.1929], ["N", 0.0, 0.0, 0.1929], ["N", 0.1667, 0.3333, 0.1929], ["N", 0.3333, 0.6667, 0.1929], ["N", 0.3333, 0.1667, 0.1929], ["N", 0.5, 0.5, 0.1929], ["N", 0.6667, 0.8333, 0.1929], ["N", 0.5, 0.0, 0.1929], ["N", 0.6667, 0.3333, 0.1929], ["N", 0.8333, 0.6667, 0.1929], ["N", 0.8333, 0.1667, 0.1929], ["Ga", 0.0, 0.5, 0.2376], ["Ga", 0.1667, 0.8333, 0.2376], ["Ga", 0.0, 0.0, 0.2376], ["Ga", 0.1667, 0.3333, 0.2376], ["Ga", 0.3333, 0.6667, 0.2376], ["Ga", 0.3333, 0.1667, 0.2376], ["Ga", 0.5, 0.5, 0.2376], ["Ga", 0.6667, 0.8333, 0.2376], ["Ga", 0.5, 0.0, 0.2376], ["Ga", 0.6667, 0.3333, 0.2376], ["Ga", 0.8333, 0.6667, 0.2376], ["Ga", 0.8333, 0.1667, 0.2376], ["N", 0.1667, 0.6667, 0.2523], ["N", 0.3333, 1.0, 0.2523], ["N", 0.1667, 0.1667, 0.2523], ["N", 0.3333, 0.5, 0.2523], ["N", 0.5, 0.8333, 0.2523], ["N", 0.5, 0.3333, 0.2523], ["N", 0.6667, 0.6667, 0.2523], ["N", 0.8333, 1.0, 0.2523], ["N", 0.6667, 0.1667, 0.2523], ["N", 0.8333, 0.5, 0.2523], ["N", 0.0, 0.8333, 0.2523], ["N", 1.0, 0.3333, 0.2523], ["H", 0.3333, 1.0, 0.2756], ["H", 0.1667, 0.1667, 0.2756], ["H", 0.3333, 0.5, 0.2756], ["H", 0.5, 0.8333, 0.2756], ["H", 0.6667, 0.6667, 0.2756], ["H", 0.6667, 0.1667, 0.2756], ["H", 0.8333, 0.5, 0.2756], ["H", 0.0, 0.8333, 0.2756], ["H", 1.0, 0.3333, 0.2756], ["N", 0.3453, 0.9845, 0.7339], ["Ti", 0.6493, 0.6612, 0.7046], ["N", 0.5499, 0.0189, 0.9616], ["O", 0.9953, 0.0039, 0.9549], ["O", 0.3781, 0.2344, 0.7929], ["O", 0.7559, 0.87, 0.7316], ["O", 0.0139, 0.8523, 0.7347], ["O", 0.3764, 0.1687, 0.6828], ["N", 0.3608, 0.9656, 0.8525], ["O", 0.7875, 0.118, 0.6841], ["O", 0.9156, 0.5293, 0.792], ["N", 0.3119, 0.2914, 0.901], ["N", 0.5358, 0.5267, 0.8444], ["Ti", 0.3148, 0.3733, 0.9396], ["O", 0.2477, 0.4365, 0.8491], ["Ti", 0.3851, 0.5643, 0.8247], ["O", 0.2822, 0.2618, 0.7364], ["O", 0.9273, 0.2825, 0.8464], ["Ti", 0.6613, 0.9619, 0.7109], ["O", 0.1539, 0.8029, 0.6846], ["N", 0.3218, 0.2113, 0.9558], ["Ti", 0.8345, 0.5283, 0.9349], ["O", 0.287, 0.2078, 0.8434], ["O", 0.6789, 0.8233, 0.9585], ["Ti", 0.487, 0.1474, 0.7077], ["Ti", 0.1807, 0.8896, 0.7604], ["Ti", 0.1514, 0.4798, 0.7027], ["O", 0.0167, 0.0978, 0.8591], ["O", 0.5476, 0.5177, 0.6813], ["N", 0.7322, 0.1994, 0.897], ["O", 0.4602, 0.7921, 0.7332], ["Ti", 0.7537, 0.4324, 0.7686], ["Ti", 0.9389, 0.9039, 0.8642], ["O", 0.9903, 0.113, 0.7493], ["Nb", 0.3212, 0.83, 0.8165], ["O", 0.0426, 0.2564, 0.9023], ["O", 0.2587, 0.5438, 0.9139], ["Ti", 0.1226, 0.5663, 0.7736], ["O", 0.7182, 0.5066, 0.9027], ["Ti", 0.113, 0.2009, 0.7124], ["N", 0.6754, 0.0858, 0.8446], ["Ti", 0.892, 0.2153, 0.763], ["O", 0.3848, 0.4735, 0.7884], ["Ti", 0.3047, 0.1311, 0.9181], ["O", 0.879, 0.5004, 0.8485], ["O", 0.1317, 0.7471, 0.7938], ["Ti", 0.5544, 0.118, 0.8718], ["Ti", 0.6822, 0.6114, 0.8771], ["N", 0.4557, 0.0896, 0.9134], ["Ti", 0.9079, 0.919, 0.7571], ["O", 0.8334, 0.7933, 0.9016], ["Ti", 0.4142, 0.919, 0.935], ["O", 0.7699, 0.9225, 0.853], ["O", 0.1394, 0.3141, 0.9596], ["Ti", 0.9764, 0.6674, 0.8281], ["O", 0.0157, 0.6757, 0.9146], ["O", 0.8254, 0.0217, 0.9108], ["O", 0.1469, 0.701, 0.8477], ["O", 0.5451, 0.2681, 0.745], ["Nb", 0.3348, 0.8312, 0.7088], ["O", 0.4654, 0.5082, 0.9585], ["O", 0.5193, 0.9346, 0.7981], ["O", 0.9939, 0.2894, 0.7198], ["Ti", 0.4027, 0.6961, 0.891], ["Ti", 0.666, 0.1878, 0.9363], ["N", 0.6288, 0.4604, 0.7939], ["Ti", 0.8371, 0.3077, 0.7027], ["O", 0.1086, 0.9942, 0.7826], ["O", 0.8423, 0.1858, 0.9577], ["N", 0.1951, 0.3578, 0.6844], ["N", 0.0777, 0.8873, 0.8415], ["O", 0.0091, 0.5182, 0.9569], ["Ti", 0.228, 0.0528, 0.8154], ["N", 0.334, 0.9879, 0.7922], ["O", 0.2884, 0.6523, 0.6829], ["Ti", 0.546, 0.0937, 0.772], ["O", 0.3063, 0.7256, 0.96], ["Ti", 0.1949, 0.8603, 0.8729], ["O", 0.0432, 0.0603, 0.6854], ["N", 0.4867, 0.9741, 0.6856], ["N", 0.9751, 0.4934, 0.6879], ["O", 0.5829, 0.7386, 0.8052], ["Ti", 0.1828, 0.2681, 0.8695], ["Nb", 0.7812, 0.3116, 0.8324], ["Ti", 0.6928, 0.8397, 0.9194], ["O", 0.4097, 0.7287, 0.8506], ["N", 0.7094, 0.3579, 0.9557], ["Ti", 0.4919, 0.3475, 0.8275], ["O", 0.8152, 0.0413, 0.7899], ["Ti", 0.4298, 0.3536, 0.7601], ["O", 0.6664, 0.2865, 0.6853], ["Ti", 0.682, 0.9421, 0.817], ["O", 0.8161, 0.5675, 0.7365], ["N", 0.8164, 0.7001, 0.8445], ["Ti", 0.4038, 0.6246, 0.7587], ["Ti", 0.6872, 0.6476, 0.8094], ["O", 0.0221, 0.3656, 0.782], ["O", 0.6248, 0.7937, 0.6822], ["N", 0.8343, 0.6953, 0.6841], ["Ti", 0.9731, 0.1593, 0.9367], ["O", 0.8344, 0.7782, 0.7856], ["N", 0.6555, 0.0787, 0.7399], ["Ti", 0.164, 0.6268, 0.9315], ["O", 0.836, 0.3486, 0.7421], ["O", 0.1413, 0.7061, 0.7394], ["Nb", 0.9614, 0.6775, 0.7085], ["O", 0.5297, 0.8669, 0.9108], ["O", 0.5592, 0.6682, 0.8973], ["Ti", 0.8338, 0.1244, 0.8712], ["O", 0.2753, 0.7757, 0.9029], ["N", 0.7108, 0.2424, 0.7908], ["O", 0.8529, 0.6747, 0.9584], ["N", 0.5924, 0.2792, 0.8494], ["O", 0.1746, 0.8771, 0.9571], ["N", 0.1276, 0.9638, 0.901], ["Ti", 0.0232, 0.8466, 0.9325], ["N", 0.2973, 0.6482, 0.7953], ["O", 0.5288, 0.5693, 0.7398], ["N", 0.2284, 0.5274, 0.7427]]}, "structure_after_r2scan": {"lattice_angstrom": [[9.567, 5.524, 0.0], [-9.567, 5.524, 0.0], [0.0, 0.0, 43.72]], "sites_fractional": [["Ga", 0.9949, 0.4966, 0.643], ["Ga", 0.1637, 0.8278, 0.6418], ["Ga", 0.0056, 0.0041, 0.6443], ["Ga", 0.1694, 0.332, 0.6418], ["Ga", 0.3284, 0.6617, 0.6405], ["Ga", 0.3351, 0.1638, 0.6416], ["Ga", 0.5013, 0.4977, 0.6403], ["Ga", 0.6613, 0.8253, 0.6401], ["Ga", 0.4978, 0.995, 0.6415], ["Ga", 0.6643, 0.3271, 0.643], ["Ga", 0.8314, 0.6687, 0.6411], ["Ga", 0.8267, 0.1544, 0.6417], ["N", 0.1608, 0.6605, 0.6264], ["N", 0.3306, 0.9947, 0.6272], ["N", 0.1704, 0.1666, 0.6271], ["N", 0.3353, 0.4995, 0.6265], ["N", 0.496, 0.8287, 0.6265], ["N", 0.5014, 0.3301, 0.6272], ["N", 0.6661, 0.6643, 0.6252], ["N", 0.8335, 0.9928, 0.6279], ["N", 0.6641, 0.1615, 0.6268], ["N", 0.8287, 0.4972, 0.628], ["N", 0.0016, 0.8364, 0.6278], ["N", 0.9954, 0.327, 0.6283], ["Ga", 0.1654, 0.6658, 0.5822], ["Ga", 0.3328, 0.9991, 0.5826], ["Ga", 0.1672, 0.1666, 0.5826], ["Ga", 0.3337, 0.5001, 0.5822], ["Ga", 0.4993, 0.8329, 0.5821], ["Ga", 0.5006, 0.3329, 0.5825], ["Ga", 0.6669, 0.6665, 0.5815], ["Ga", 0.8341, 0.9992, 0.5828], ["Ga", 0.6663, 0.1662, 0.5824], ["Ga", 0.8326, 0.4994, 0.583], ["Ga", 0.0006, 0.8346, 0.583], ["Ga", 0.9993, 0.3328, 0.5831], ["N", 0.0, 0.5, 0.5677], ["N", 0.1667, 0.8333, 0.5677], ["N", 0.0, 0.0, 0.5677], ["N", 0.1667, 0.3333, 0.5677], ["N", 0.3333, 0.6667, 0.5677], ["N", 0.3333, 0.1667, 0.5677], ["N", 0.5, 0.5, 0.5677], ["N", 0.6667, 0.8333, 0.5677], ["N", 0.5, 0.0, 0.5677], ["N", 0.6667, 0.3333, 0.5677], ["N", 0.8333, 0.6667, 0.5677], ["N", 0.8333, 0.1667, 0.5677], ["Ga", 0.0, 0.5, 0.523], ["Ga", 0.1667, 0.8333, 0.523], ["Ga", 0.0, 0.0, 0.523], ["Ga", 0.1667, 0.3333, 0.523], ["Ga", 0.3333, 0.6667, 0.523], ["Ga", 0.3333, 0.1667, 0.523], ["Ga", 0.5, 0.5, 0.523], ["Ga", 0.6667, 0.8333, 0.523], ["Ga", 0.5, 0.0, 0.523], ["Ga", 0.6667, 0.3333, 0.523], ["Ga", 0.8333, 0.6667, 0.523], ["Ga", 0.8333, 0.1667, 0.523], ["N", 0.1667, 0.6667, 0.5083], ["N", 0.3333, 1.0, 0.5083], ["N", 0.1667, 0.1667, 0.5083], ["N", 0.3333, 0.5, 0.5083], ["N", 0.5, 0.8333, 0.5083], ["N", 0.5, 0.3333, 0.5083], ["N", 0.6667, 0.6667, 0.5083], ["N", 0.8333, 1.0, 0.5083], ["N", 0.6667, 0.1667, 0.5083], ["N", 0.8333, 0.5, 0.5083], ["N", 0.0, 0.8333, 0.5083], ["N", 1.0, 0.3333, 0.5083], ["Ga", 0.1667, 0.6667, 0.4635], ["Ga", 0.3333, 1.0, 0.4635], ["Ga", 0.1667, 0.1667, 0.4635], ["Ga", 0.3333, 0.5, 0.4635], ["Ga", 0.5, 0.8333, 0.4635], ["Ga", 0.5, 0.3333, 0.4635], ["Ga", 0.6667, 0.6667, 0.4635], ["Ga", 0.8333, 1.0, 0.4635], ["Ga", 0.6667, 0.1667, 0.4635], ["Ga", 0.8333, 0.5, 0.4635], ["Ga", 0.0, 0.8333, 0.4635], ["Ga", 1.0, 0.3333, 0.4635], ["N", 0.0, 0.5, 0.4489], ["N", 0.1667, 0.8333, 0.4489], ["N", 0.0, 0.0, 0.4489], ["N", 0.1667, 0.3333, 0.4489], ["N", 0.3333, 0.6667, 0.4489], ["N", 0.3333, 0.1667, 0.4489], ["N", 0.5, 0.5, 0.4489], ["N", 0.6667, 0.8333, 0.4489], ["N", 0.5, 0.0, 0.4489], ["N", 0.6667, 0.3333, 0.4489], ["N", 0.8333, 0.6667, 0.4489], ["N", 0.8333, 0.1667, 0.4489], ["Ga", 0.0, 0.5, 0.4041], ["Ga", 0.1667, 0.8333, 0.4041], ["Ga", 0.0, 0.0, 0.4041], ["Ga", 0.1667, 0.3333, 0.4041], ["Ga", 0.3333, 0.6667, 0.4041], ["Ga", 0.3333, 0.1667, 0.4041], ["Ga", 0.5, 0.5, 0.4041], ["Ga", 0.6667, 0.8333, 0.4041], ["Ga", 0.5, 0.0, 0.4041], ["Ga", 0.6667, 0.3333, 0.4041], ["Ga", 0.8333, 0.6667, 0.4041], ["Ga", 0.8333, 0.1667, 0.4041], ["N", 0.1667, 0.6667, 0.3895], ["N", 0.3333, 1.0, 0.3895], ["N", 0.1667, 0.1667, 0.3895], ["N", 0.3333, 0.5, 0.3895], ["N", 0.5, 0.8333, 0.3895], ["N", 0.5, 0.3333, 0.3895], ["N", 0.6667, 0.6667, 0.3895], ["N", 0.8333, 1.0, 0.3895], ["N", 0.6667, 0.1667, 0.3895], ["N", 0.8333, 0.5, 0.3895], ["N", 0.0, 0.8333, 0.3895], ["N", 1.0, 0.3333, 0.3895], ["H", 0.3333, 1.0, 0.3662], ["H", 0.1667, 0.1667, 0.3662], ["H", 0.3333, 0.5, 0.3662], ["H", 0.5, 0.8333, 0.3662], ["H", 0.6667, 0.6667, 0.3662], ["H", 0.6667, 0.1667, 0.3662], ["H", 0.8333, 0.5, 0.3662], ["H", 0.0, 0.8333, 0.3662], ["H", 1.0, 0.3333, 0.3662], ["Ga", 0.0015, 0.503, 0.0001], ["Ga", 0.1706, 0.8403, 0.9999], ["Ga", 0.002, 0.0029, 0.9988], ["Ga", 0.1635, 0.3327, 0.0024], ["Ga", 0.3329, 0.6742, 0.0008], ["Ga", 0.3351, 0.1728, 0.9978], ["Ga", 0.4992, 0.5031, 0.9994], ["Ga", 0.6685, 0.835, 1.0], ["Ga", 0.5091, 0.0059, 0.0026], ["Ga", 0.6722, 0.339, 0.9984], ["Ga", 0.8353, 0.6696, 0.0008], ["Ga", 0.8331, 0.1703, 0.0004], ["N", 0.1655, 0.6715, 0.015], ["N", 0.3384, 0.0065, 0.0139], ["N", 0.1669, 0.1667, 0.0152], ["N", 0.331, 0.5045, 0.0143], ["N", 0.5026, 0.8334, 0.0155], ["N", 0.5037, 0.3376, 0.0136], ["N", 0.6674, 0.6673, 0.0144], ["N", 0.8351, 0.0031, 0.014], ["N", 0.6725, 0.1755, 0.0161], ["N", 0.8368, 0.5045, 0.0149], ["N", 0.0019, 0.8379, 0.0142], ["N", 0.9993, 0.3368, 0.0152], ["Ga", 0.1661, 0.6672, 0.0595], ["Ga", 0.3338, 0.0015, 0.0589], ["Ga", 0.1668, 0.1659, 0.0594], ["Ga", 0.3333, 0.5009, 0.0592], ["Ga", 0.5005, 0.8329, 0.0598], ["Ga", 0.5007, 0.3335, 0.0585], ["Ga", 0.6665, 0.6663, 0.0592], ["Ga", 0.8339, 0.0005, 0.0589], ["Ga", 0.668, 0.1687, 0.0599], ["Ga", 0.8334, 0.5, 0.0593], ["Ga", 0.0003, 0.8342, 0.0591], ["Ga", 0.9995, 0.3339, 0.0596], ["N", 0.0, 0.5, 0.074], ["N", 0.1667, 0.8333, 0.074], ["N", 0.0, 0.0, 0.074], ["N", 0.1667, 0.3333, 0.074], ["N", 0.3333, 0.6667, 0.074], ["N", 0.3333, 0.1667, 0.074], ["N", 0.5, 0.5, 0.074], ["N", 0.6667, 0.8333, 0.074], ["N", 0.5, 0.0, 0.074], ["N", 0.6667, 0.3333, 0.074], ["N", 0.8333, 0.6667, 0.074], ["N", 0.8333, 0.1667, 0.074], ["Ga", 0.0, 0.5, 0.1188], ["Ga", 0.1667, 0.8333, 0.1188], ["Ga", 0.0, 0.0, 0.1188], ["Ga", 0.1667, 0.3333, 0.1188], ["Ga", 0.3333, 0.6667, 0.1188], ["Ga", 0.3333, 0.1667, 0.1188], ["Ga", 0.5, 0.5, 0.1188], ["Ga", 0.6667, 0.8333, 0.1188], ["Ga", 0.5, 0.0, 0.1188], ["Ga", 0.6667, 0.3333, 0.1188], ["Ga", 0.8333, 0.6667, 0.1188], ["Ga", 0.8333, 0.1667, 0.1188], ["N", 0.1667, 0.6667, 0.1335], ["N", 0.3333, 1.0, 0.1335], ["N", 0.1667, 0.1667, 0.1335], ["N", 0.3333, 0.5, 0.1335], ["N", 0.5, 0.8333, 0.1335], ["N", 0.5, 0.3333, 0.1335], ["N", 0.6667, 0.6667, 0.1335], ["N", 0.8333, 1.0, 0.1335], ["N", 0.6667, 0.1667, 0.1335], ["N", 0.8333, 0.5, 0.1335], ["N", 0.0, 0.8333, 0.1335], ["N", 1.0, 0.3333, 0.1335], ["Ga", 0.1667, 0.6667, 0.1782], ["Ga", 0.3333, 1.0, 0.1782], ["Ga", 0.1667, 0.1667, 0.1782], ["Ga", 0.3333, 0.5, 0.1782], ["Ga", 0.5, 0.8333, 0.1782], ["Ga", 0.5, 0.3333, 0.1782], ["Ga", 0.6667, 0.6667, 0.1782], ["Ga", 0.8333, 1.0, 0.1782], ["Ga", 0.6667, 0.1667, 0.1782], ["Ga", 0.8333, 0.5, 0.1782], ["Ga", 0.0, 0.8333, 0.1782], ["Ga", 1.0, 0.3333, 0.1782], ["N", 0.0, 0.5, 0.1929], ["N", 0.1667, 0.8333, 0.1929], ["N", 0.0, 0.0, 0.1929], ["N", 0.1667, 0.3333, 0.1929], ["N", 0.3333, 0.6667, 0.1929], ["N", 0.3333, 0.1667, 0.1929], ["N", 0.5, 0.5, 0.1929], ["N", 0.6667, 0.8333, 0.1929], ["N", 0.5, 0.0, 0.1929], ["N", 0.6667, 0.3333, 0.1929], ["N", 0.8333, 0.6667, 0.1929], ["N", 0.8333, 0.1667, 0.1929], ["Ga", 0.0, 0.5, 0.2376], ["Ga", 0.1667, 0.8333, 0.2376], ["Ga", 0.0, 0.0, 0.2376], ["Ga", 0.1667, 0.3333, 0.2376], ["Ga", 0.3333, 0.6667, 0.2376], ["Ga", 0.3333, 0.1667, 0.2376], ["Ga", 0.5, 0.5, 0.2376], ["Ga", 0.6667, 0.8333, 0.2376], ["Ga", 0.5, 0.0, 0.2376], ["Ga", 0.6667, 0.3333, 0.2376], ["Ga", 0.8333, 0.6667, 0.2376], ["Ga", 0.8333, 0.1667, 0.2376], ["N", 0.1667, 0.6667, 0.2523], ["N", 0.3333, 1.0, 0.2523], ["N", 0.1667, 0.1667, 0.2523], ["N", 0.3333, 0.5, 0.2523], ["N", 0.5, 0.8333, 0.2523], ["N", 0.5, 0.3333, 0.2523], ["N", 0.6667, 0.6667, 0.2523], ["N", 0.8333, 1.0, 0.2523], ["N", 0.6667, 0.1667, 0.2523], ["N", 0.8333, 0.5, 0.2523], ["N", 0.0, 0.8333, 0.2523], ["N", 1.0, 0.3333, 0.2523], ["H", 0.3333, 1.0, 0.2756], ["H", 0.1667, 0.1667, 0.2756], ["H", 0.3333, 0.5, 0.2756], ["H", 0.5, 0.8333, 0.2756], ["H", 0.6667, 0.6667, 0.2756], ["H", 0.6667, 0.1667, 0.2756], ["H", 0.8333, 0.5, 0.2756], ["H", 0.0, 0.8333, 0.2756], ["H", 1.0, 0.3333, 0.2756], ["N", 0.3424, 0.9778, 0.7333], ["Ti", 0.6515, 0.6597, 0.7042], ["N", 0.5617, 0.0128, 0.9617], ["O", 0.9989, 0.0003, 0.9552], ["O", 0.3814, 0.2345, 0.7933], ["O", 0.7614, 0.8721, 0.7317], ["O", 0.016, 0.8502, 0.7347], ["O", 0.3763, 0.1664, 0.6829], ["N", 0.3756, 0.9572, 0.8532], ["O", 0.7909, 0.12, 0.6842], ["O", 0.9239, 0.5302, 0.7925], ["N", 0.3275, 0.2888, 0.9008], ["N", 0.5459, 0.5224, 0.8439], ["Ti", 0.3152, 0.3635, 0.9395], ["O", 0.2583, 0.43, 0.8493], ["Ti", 0.3935, 0.561, 0.8249], ["O", 0.2887, 0.265, 0.736], ["O", 0.9365, 0.2742, 0.8464], ["Ti", 0.6641, 0.9557, 0.7127], ["O", 0.1526, 0.7987, 0.6842], ["N", 0.3224, 0.2013, 0.9555], ["Ti", 0.8427, 0.5234, 0.9353], ["O", 0.299, 0.2013, 0.8444], ["O", 0.6863, 0.8158, 0.9585], ["Ti", 0.4851, 0.142, 0.7079], ["Ti", 0.1826, 0.8856, 0.7599], ["Ti", 0.1521, 0.4784, 0.703], ["O", 0.0277, 0.0926, 0.8584], ["O", 0.544, 0.5171, 0.6812], ["N", 0.7418, 0.1924, 0.8966], ["O", 0.4723, 0.7949, 0.7321], ["Ti", 0.7631, 0.4324, 0.7693], ["Ti", 0.9501, 0.8988, 0.8637], ["O", 0.9976, 0.1144, 0.7491], ["Nb", 0.3331, 0.8322, 0.8161], ["O", 0.0604, 0.2497, 0.9028], ["O", 0.2645, 0.5372, 0.9141], ["Ti", 0.1326, 0.5677, 0.7742], ["O", 0.7321, 0.5016, 0.9019], ["Ti", 0.1175, 0.2004, 0.7123], ["N", 0.6829, 0.0755, 0.8447], ["Ti", 0.9024, 0.2183, 0.7635], ["O", 0.3897, 0.4723, 0.7876], ["Ti", 0.3167, 0.1268, 0.9175], ["O", 0.8926, 0.496, 0.849], ["O", 0.1412, 0.7465, 0.7938], ["Ti", 0.5673, 0.114, 0.8721], ["Ti", 0.6944, 0.606, 0.8767], ["N", 0.4674, 0.083, 0.9136], ["Ti", 0.9156, 0.9206, 0.7578], ["O", 0.8454, 0.7884, 0.9014], ["Ti", 0.4268, 0.9111, 0.9349], ["O", 0.7831, 0.916, 0.8512], ["O", 0.1418, 0.3072, 0.9602], ["Ti", 0.9881, 0.6639, 0.8284], ["O", 0.026, 0.6717, 0.9146], ["O", 0.8351, 0.0158, 0.9099], ["O", 0.1595, 0.699, 0.8476], ["O", 0.5451, 0.2584, 0.746], ["Nb", 0.3377, 0.8271, 0.7088], ["O", 0.465, 0.499, 0.9583], ["O", 0.5267, 0.9332, 0.7978], ["O", 0.9995, 0.2901, 0.7206], ["Ti", 0.4123, 0.6871, 0.8915], ["Ti", 0.6714, 0.1817, 0.9362], ["N", 0.6342, 0.4571, 0.7933], ["Ti", 0.836, 0.3022, 0.7031], ["O", 0.1103, 0.9925, 0.7821], ["O", 0.8479, 0.1807, 0.9575], ["N", 0.1948, 0.3571, 0.6841], ["N", 0.09, 0.8842, 0.8412], ["O", 0.0146, 0.5146, 0.957], ["Ti", 0.233, 0.0525, 0.8144], ["N", 0.3383, 0.9875, 0.7921], ["O", 0.289, 0.65, 0.6826], ["Ti", 0.5564, 0.0974, 0.7727], ["O", 0.3138, 0.7222, 0.9598], ["Ti", 0.2089, 0.8566, 0.873], ["O", 0.0454, 0.0598, 0.6852], ["N", 0.4842, 0.9726, 0.6853], ["N", 0.9774, 0.488, 0.6875], ["O", 0.5866, 0.7318, 0.8048], ["Ti", 0.1922, 0.2625, 0.8699], ["Nb", 0.7939, 0.3098, 0.8328], ["Ti", 0.7031, 0.8331, 0.9193], ["O", 0.4194, 0.7194, 0.8512], ["N", 0.7144, 0.3522, 0.9555], ["Ti", 0.4977, 0.3406, 0.8285], ["O", 0.8216, 0.0379, 0.7894], ["Ti", 0.4352, 0.3528, 0.7603], ["O", 0.6679, 0.2857, 0.6856], ["Ti", 0.6897, 0.9352, 0.8164], ["O", 0.8232, 0.5643, 0.7368], ["N", 0.8272, 0.6945, 0.844], ["Ti", 0.4139, 0.6264, 0.7589], ["Ti", 0.6942, 0.6424, 0.8095], ["O", 0.0327, 0.3672, 0.7826], ["O", 0.6306, 0.7954, 0.6819], ["N", 0.8343, 0.6911, 0.6844], ["Ti", 0.9789, 0.152, 0.937], ["O", 0.8366, 0.7774, 0.7851], ["N", 0.6555, 0.0771, 0.7399], ["Ti", 0.1701, 0.6219, 0.9313], ["O", 0.8409, 0.3458, 0.7425], ["O", 0.1431, 0.7047, 0.7392], ["Nb", 0.9645, 0.676, 0.7087], ["O", 0.541, 0.8607, 0.9107], ["O", 0.5713, 0.6627, 0.8974], ["Ti", 0.842, 0.1147, 0.8702], ["O", 0.2861, 0.7699, 0.903], ["N", 0.7236, 0.2415, 0.7912], ["O", 0.8581, 0.6691, 0.9582], ["N", 0.6035, 0.2741, 0.8487], ["O", 0.1772, 0.8694, 0.9575], ["N", 0.1402, 0.9596, 0.901], ["Ti", 0.0312, 0.8412, 0.9319], ["N", 0.3072, 0.6497, 0.7954], ["O", 0.5375, 0.5703, 0.7399], ["N", 0.2379, 0.5338, 0.7426]]}, "definitions": "The barrier for holes is the channel's valence edge less the insulator's, and that for electrons is the insulator's conduction edge less the channel's. By our own rule, the glass's valence edge passes over one filled level for every 20 anions, which in oxides usually puts it 0.2 to 0.7 eV under the highest, and with nitrogen can put it further. Its conduction edge passes over up to as many empty levels that are spread over fewer than ten atoms.", "run_times": ["r²SCAN and HSE06 on the channel's crystal (4 atoms): 11 s on 16 vCPUs (Intel Xeon).", "melt, quench and vibrations of the glass with PET-MAD, 6 runs (106 atoms): 1,038 to 2,767 s each on 4 vCPUs (AMD EPYC, Intel Xeon).", "r²SCAN relaxation of the glass in the DFT code, 6 runs (106 atoms): 136 to 566 s each on 16 vCPUs (AMD EPYC, Intel Xeon).", "levels of the glass in the DFT code, once with HSE06 and twice with dielectric-dependent PBE0, 6 runs (106 atoms): 276 to 607 s each on 16 vCPUs (AMD EPYC, Intel Xeon).", "melt and quench of the insulator on the channel with PET-MAD, 10 runs (287 atoms): 681 to 1,826 s each on 16 vCPUs (AMD EPYC, Intel Xeon).", "r²SCAN relaxation of the stack in the DFT code, 10 runs (377 atoms): 422 to 1,109 s each on 16 vCPUs (AMD EPYC, Intel Xeon)."]}